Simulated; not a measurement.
{"formula": "Hg3Se2Cl2", "space_group": "I2_13", "property": "point defect", "of": {"defect": "Hg vacancy"}, "method": {"name": "r²SCAN+rVV10 supercell at one k-point, searched from several starting structures in PBEsol, corrected for its size, and set against HSE06's band edges", "program": "VASP 6.6.1, with our DFT code for the band edges and the permittivity, and pydefect 0.10.1 for the correction"}, "notes": ["Charges from +4 to −2 were calculated, in a supercell of 56 atoms whose images lie 12.8 Å apart. There, at one mean-value k-point, away from Γ, VASP relaxed 37 defect structures with PBEsol, and then, with r²SCAN+rVV10, the best at each charge that the defect held. A relaxation stops, often at its first step in the second functional, once it is predicted to gain under 4 meV more in the first or 8 meV in the second, and that gain is counted. One that runs out of steps may have up to 50 meV left. The size correction (after Kumagai and Oba) uses a static permittivity of 14.2.", "At a charge of 0 or above, the vacancy's holes can bond the anions around it in many ways. So further starting structures brought those anions together, or moved one towards the empty site. The most promising new structures, if any, were also relaxed in r²SCAN+rVV10, and count where it finds them clearly lower. A still lower one isn't ruled out.", "The remaining notes are on the crystal's structure and ground state.", "The gap in r²SCAN+rVV10 is typically 20 to 30% too narrow, by our tests."], "caution": "Some of these results are doubtful; see the notes after them.", "values": {"stable_charges": null, "transition_levels": null, "formation_energy_with_fermi_level_at_valence_band_top_eV": null, "formation_energy_with_fermi_level_in_mid_gap_eV": null}, "structure": {"cell": {"a": 9.058}, "sites": [["Hg", "12b", 0.3084, 0, 0.25], ["Se", "8a", 0.2768, 0.2768, 0.2768], ["Cl", "8a", 0.0189, 0.0189, 0.0189]], "relaxed_in": "r²SCAN+rVV10", "starting_structure": "a measured one from the Crystallography Open Database"}, "ground_state": {"method": "r²SCAN+rVV10", "program": "our DFT code", "energy_above_hull_meV_per_atom": 0, "magnetic_order": "none"}, "notes_on_the_results": {"notes": ["The band edges are HSE06's, by our DFT code, 2.9 eV apart. Aligned by the mean electrostatic potential, HSE06's valence-band top lies 0.39 eV below r²SCAN+rVV10's, and its conduction-band bottom 0.28 eV above r²SCAN+rVV10's, whose gap is 2.21 eV with the supercell's settings. These values leave out spin–orbit coupling, which narrows the ground state's gap by 0.02 eV. Unless it is said below, a deep level stays put while those edges move, so its depth changes by that edge's shift.", "The defect's levels aren't settled, since at a charge of −1 a run didn't finish or didn't settle.", "The study goes on without counting those runs of the defect, so none of the numbers below is settled. As the Fermi level rises through the gap, the defect's charge goes from +4 to +2, then 0, then −1, then −2. (+4/+2) isn't settled: at a charge of +3, no state was found that holds its electron, but with a calculated band mass of 0.31 free-electron masses that would be bound too tightly for a hydrogen-like model. Whatever that state's energy, the charges +4 and +2 cross 0.27 eV above the valence-band top and 2.62 eV below the conduction-band bottom. The charge of +2 may not be stable at all, since the state at a charge of +3 may lie lower. (+2/0) lies 1.09 eV above the valence-band top and 1.80 eV below the conduction-band bottom. It takes more than one electron at once (negative U), and there the charge +1 lies 0.33 eV higher. (0/−1) lies 1.62 eV above the valence-band top and 1.27 eV below the conduction-band bottom. (−1/−2) lies 1.71 eV above the valence-band top and 1.17 eV below the conduction-band bottom: its hole traps itself on a single Se (one with 2 Hg neighbours). That comes from the closed shell's own orbital, counted from the band edge, which avoids the self-interaction that spreads such a carrier. This level moves with that edge, so HSE06's shift is no part of its depth.", "At a charge of −2, its 2 nearest Se (at first 2.54 Å away) move about 0.15 Å outwards, and its 2 nearest Cl (at first 2.90 Å away) move by under 0.05 Å on average. At a charge of 0, one Se atom nearby moves 1.3 Å towards the site, and then has 1 Se at 2.42 Å and 2 Hg at 2.59 to 2.61 Å, while one other Se atom moves 1.3 Å towards the site. At a charge of +2, one Se atom nearby moves 3.0 Å, into the empty site, and then has 1 Se at 2.37 Å and 2 Cl at 2.40 to 2.47 Å. At a charge of +4, one Cl atom nearby moves 3.4 Å, into the empty site, and then has 1 Se at 2.18 Å, and 5 atoms have between them formed 3 Cl–Se bonds of 2.18 to 2.39 Å and 1 Se–Se bond of 2.48 Å. At a charge of −1 the defect has the trapped hole. 79% of its orbital is on one Se. The Se's 2 bonds to Hg, of 2.47 Å, lengthen by 0.06 Å. The Se moves 0.34 Å relative to those neighbours.", "Formation energy, not settled: 1.66 eV with the Fermi level in mid-gap (−1.07 eV at the valence-band top and −0.79 eV at the conduction-band bottom), under the conditions of growth that favour the defect most, with a chemical potential, counted from the element at 0 K, of −0.57 eV for Hg, in equilibrium with Cl₂ gas at 1000 K and 1 bar and elemental Se. Under the conditions that favour it least, it costs 0.57 eV more. Where the energy is below zero, the defect would form until it had moved the Fermi level.", "At a charge of +2 the defect can capture an electron from the conduction-band bottom, which frees 1.46 eV. Its luminescence isn't settled, since with the atoms held the charge of +1 didn't stay on the defect, so these numbers are only for information. The atoms then rearrange, by 38.2 amu^½ Å in mass-weighted distance, and give 1.38 eV to phonons, so the emission peaks at 0.08 eV. Of that relaxation, 0.12 eV is the correction for the cell's size, mostly for the ions' polarisation beyond it. The motion and its forces are only those within the cell. An atom moves by 1.5 Å or more, so that distance is too long if a like site lies nearer. By the forces that set off that motion, the phonons' mean energy is 4 meV, and so the Huang–Rhys factor is 311. That makes the band 0.18 eV wide at half its height in the cold, and 0.63 eV at 300 K. The two states' parabolas cross 0.00 eV up, which is the classical barrier to capture without light. Any error in HSE06's gap passes into these energies. This capture is at the level (+2/+1), 1.42 eV above the valence-band top and 1.46 eV below the conduction-band bottom. That isn't among the levels above, since the state at a charge of +1 misses being stable by 0.33 eV where it comes nearest. In that state, with one unpaired electron and 78% of the atoms' spin on one Se, one Cl atom nearby moves 2.1 Å towards the site, and then has 1 Se at 2.18 Å.", "These further numbers aren't settled. A state at a charge of +3 isn't counted, since this method can't put a further, loosely held hole on the same footing as the trapped first one. If it is counted, then by r²SCAN+rVV10's own states, at +4, +3, +2, +1, 0 and −2, without the trapped one, (+4/+3) lies 0.09 eV above the valence-band top, and (+3/+2) lies 0.45 eV above the valence-band top.", "At a charge of +2 it has in effect become Se on Hg's site beside a vacancy of Se. No barrier to that change was calculated, so a plain vacancy may persist, with other levels. Only the nearest neighbours are listed, so longer bonds may be left out."], "on_the_method": {"known_error": "This sort of defect wasn't checked systematically, but donors' levels deeper than 0.1 eV were 0.4 eV from measured ones on average, and anion vacancies' 0.6 eV; formation energies were 0.5 eV off for Schottky and Frenkel pairs, nearly all in halides, and a like calculation of neutral oxygen vacancies was 0.8 eV off."}}, "run_times": {"this_property": ["Our DFT code, r²SCAN single point, 2 runs (14 atoms): 10 s (3×3×3 k-mesh) and 23 s (5×5×5 k-mesh) on 4 vCPUs (Intel Xeon).", "Our DFT code, r²SCAN single point with band energies, 2 runs (14 atoms, 3×3×3 k-mesh): 20 s (bands at 9 k-points) and 23 s (bands at 22 k-points) on 4 vCPUs (Intel Xeon).", "Our DFT code, HSE06 single point with band energies (14 atoms, 3×3×3 k-mesh, bands at 1 k-point): 30 s on 16 vCPUs (AMD EPYC).", "Our DFT code, r²SCAN single point with band energies (14 atoms, 4×4×4 k-mesh, bands at 4 k-points): 19 s on 4 vCPUs (Intel Xeon).", "Our DFT code, r²SCAN DFPT Γ-point phonons, permittivity and Born charges with their ground state (14 atoms, 4×4×4 k-mesh, further k-points of its own for the field's response): 45 s on 16 vCPUs (AMD EPYC).", "pydefect, finite-size charge corrections, 42 runs: 1 to 3 s each on 4 vCPUs, summing to 87 s.", "Its runs, timed or not, include those on the perfect crystal, and any on an element, but not those behind its hull of competing phases."]}}